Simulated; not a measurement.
{"formula": "CoC4N2H4Cl2", "space_group": "Cmmm", "property": "Bader charges", "method": {"name": "r²SCAN+rVV10, with Bader's analysis of the density", "program": "our DFT code", "known_error": "In our tests on over 100 crystals, our DFT code's and VASP's mean charges of an element differed by 0.01 e in the median, and by about 0.3 e at most, in perchlorates, where our DFT code's match a calculation with all the electrons."}, "notes": ["A Bader charge is not an oxidation state: in a salt it's usually smaller, and in an alloy it also counts how the atoms share the space.", "Our own script averages the atoms' charges, and gives any maximum of the density on a bond between two like atoms of a non-metal or metalloid to those atoms.", "The remaining notes are on the crystal's structure and ground state.", "Without a U, the gap in r²SCAN+rVV10 of a compound with moments on an open d shell can be several times too narrow.", "r²SCAN+rVV10 can choose the wrong magnetic order, or give one to a crystal that really has none."], "caution": "The crystal's structure or ground state is in some doubt; see the notes after the results.", "structure": {"cell": {"a": 6.994, "b": 12.016, "c": 3.491}, "sites": [["Co", "2a", 0, 0, 0], ["C", "8p", 0.0989, 0.4051, 0], ["N", "4g", 0.3011, 0, 0], ["H", "8p", 0.178, 0.328, 0], ["Cl", "4j", 0, 0.1422, 0.5]], "relaxed_in": "r²SCAN+rVV10", "starting_structure": "a measured one from the Crystallography Open Database"}, "values": {"mean_charges_e": {"Co": 1.28, "C": 0.55, "N": -1.32, "H": 0.12, "Cl": -0.67}, "mean_basin_volumes_Å3": {"Co": 9.9, "C": 9.2, "N": 12.2, "H": 5.2, "Cl": 27.4}}, "ground_state": {"method": "r²SCAN+rVV10", "program": "our DFT code", "energy_above_hull_meV_per_atom": 182, "magnetic_order": "antiferromagnetic"}, "notes_on_the_results": {"notes": ["The remaining notes are on the crystal's structure and ground state.", "In its magnetic order, a distortion strains the crystal by up to 0.4% and shifts atoms by up to 0.02 Å, which is averaged out in the structure that is given."]}, "run_times": {"this_property": ["Our DFT code, r²SCAN+rVV10 single point with Bader charges (26 atoms, 128 k-points, spin-polarised): 33 s on 16 vCPUs (AMD EPYC)."]}}